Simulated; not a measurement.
{"material": "amorphous Fe₅₃Co₃₃Y₁₄", "nominal_atomic_percent": {"Co": 33.0, "Fe": 53.0, "Y": 14.0}, "how_its_cells_were_made": "The learned potential PET-OMat-S 1.0 cooled 4 melts of about 100 atoms (starting temperature 1500 to 1700 K) at 12 to 14 K/ps, with its pressure corrected to DFT's, to 45% of their starting temperature, and then to 300 K in a few ps. VASP, in r²SCAN at one k-point, with collinear spin from a ferromagnetic start, then relaxed each glass's atoms and volume at 0 K. So fast a quench leaves more disorder than a real glass has, and the composition may really crystallise or unmix.", "cell": "Number 2 of 4. One cell's values scatter about the glass's.", "atoms_in_the_cell": {"Co": 34, "Fe": 54, "Y": 14}, "structure": {"method": "A learned potential's quench, relaxed in r²SCAN by VASP.", "cubic_cell_side_angstrom": 11.289, "positions_angstrom": {"Co": [[6.02, 1.69, 3.04], [3.15, 10.48, 1.02], [3.96, 0.03, 3.23], [0.76, 5.8, 7.54], [9.01, 8.28, 0.59], [1.49, 6.26, 0.2], [2.58, 3.08, 9.31], [3.37, 6.54, 2.76], [1.87, 7.01, 9.39], [5.6, 5.77, 1.78], [6.75, 8.09, 9.93], [3.97, 2.38, 11.05], [7.42, 8.76, 4.13], [5.27, 9.7, 4.81], [3.44, 8.99, 3.11], [1.1, 10.55, 6.64], [10.86, 6.98, 1.4], [9.59, 3.77, 10.28], [3.73, 0.02, 6.99], [8.91, 10.84, 7.92], [4.21, 6.62, 9.18], [11.01, 0.42, 2.74], [3.88, 7.51, 5.12], [7.41, 9.91, 6.19], [8.64, 0.99, 6.06], [6.82, 10.34, 9.02], [4.58, 5.85, 6.74], [8.87, 3.71, 2.6], [8.81, 1.35, 3.13], [6.56, 4.08, 3.14], [7.4, 2.54, 4.76], [8.31, 0.49, 10.2], [1.58, 10.35, 3.08], [5.04, 3.22, 5.02]], "Fe": [[1.68, 3.4, 0.37], [5.13, 5.49, 4.31], [4.97, 0.84, 5.15], [5.07, 3.97, 9.0], [7.04, 9.96, 0.11], [7.14, 11.28, 4.21], [6.99, 7.83, 1.53], [10.53, 5.46, 5.89], [6.45, 6.27, 8.32], [9.05, 9.3, 9.69], [4.78, 10.57, 10.4], [7.94, 8.22, 7.73], [1.98, 1.05, 10.61], [9.23, 1.94, 8.72], [1.97, 1.16, 1.83], [10.73, 4.66, 0.86], [10.25, 5.49, 3.36], [2.95, 9.72, 5.4], [0.8, 4.74, 9.77], [10.88, 9.33, 2.11], [0.84, 10.62, 0.53], [4.05, 1.15, 9.02], [3.75, 2.81, 7.03], [5.39, 7.72, 3.35], [2.52, 7.33, 7.07], [1.73, 8.33, 1.47], [1.34, 5.46, 2.34], [1.84, 1.06, 8.01], [9.07, 7.35, 5.31], [3.59, 5.03, 10.86], [6.37, 4.37, 6.61], [8.43, 10.0, 2.36], [7.62, 4.09, 8.85], [5.81, 10.0, 2.36], [8.5, 5.82, 7.15], [10.9, 11.18, 9.52], [4.93, 0.76, 1.18], [6.6, 7.0, 5.79], [0.04, 8.52, 10.79], [7.49, 0.69, 1.34], [8.62, 3.29, 6.75], [10.82, 0.99, 7.15], [2.87, 5.01, 8.14], [6.09, 1.17, 10.38], [9.66, 10.52, 0.37], [8.3, 4.81, 4.92], [0.27, 2.35, 9.33], [6.15, 5.93, 10.73], [9.28, 7.78, 2.96], [0.7, 3.19, 2.56], [8.49, 5.76, 1.33], [1.14, 3.32, 7.26], [7.45, 6.32, 3.42], [10.26, 4.22, 8.1]], "Y": [[6.9, 3.4, 0.37], [2.29, 4.86, 5.11], [10.35, 1.84, 0.59], [9.38, 6.38, 9.88], [4.31, 7.97, 0.39], [3.8, 3.49, 2.39], [5.04, 8.85, 7.54], [10.02, 10.29, 4.88], [0.87, 7.73, 4.33], [10.9, 8.38, 7.62], [2.09, 1.29, 4.93], [6.46, 1.47, 7.53], [2.28, 9.74, 9.3], [10.49, 2.77, 4.82]]}}, "density": {"method": "The volume that VASP's r²SCAN gave after the learned potential's quench.", "known_error": "Against 31 measured amorphous metals it was 3% high on average, and its root-mean-square error in a change was 9%.", "g_per_cm3": 7.23}}